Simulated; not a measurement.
{"formula": "TlNpO4", "space_group": "C2/c", "property": "relaxed structure and formation energy", "method": {"name": "r²SCAN", "program": "dft", "known_error": "On compounds of Pa to Cm in our tests, with or without rVV10, it missed over 50 measured formation enthalpies by 0.07 to 0.08 eV per atom and 147 volumes by 2.2% on average."}, "notes": ["A learned potential took the relaxation's first steps, and DFT finished it. No distortion of lower symmetry was looked for, except any that an order of spins or orbitals brings, so the crystal may be unstable against one.", "The values with spin–orbit coupling rest on a further run, with no atom moved. All the others leave it out. With Pa to Cm we haven't tested the coupling's effect on the formation energy against measurement, and it can differ much between functionals and between programs.", "The hull is built from a list of measured and predicted phases of these elements, in the same method. Most of those were relaxed by a learned potential and then loosely by DFT, which in a few left the potential's cell as it was.", "In our tests the cohesive energies of Th to Cm missed by up to 1 eV per atom.", "Without spin–orbit coupling, which lowers free atoms of Tl, Pb, Bi and Po, the cohesive energy is too high.", "A label such as O1 counts that element's sites, in the structure's order.", "The formation energy is relative to hcp Tl, α-Np and O₂ molecules.", "Our list of phases has no other structure of this formula, so none was compared.", "Neptunium has no stable isotope, so this crystal is radioactive.", "Where empty 5f levels set the gap, that in r²SCAN can be far narrower than a hybrid functional's, and we haven't tested it against measurement.", "With spin–orbit coupling a gap in r²SCAN is usually too narrow, so it needn't be nearer the real one than the gap without."], "structure": {"cell": {"a": 13.002, "b": 5.433, "c": 6.027, "beta": 106.32}, "sites": [["Tl", "4e", 0, 0.2175, 0.25], ["Np", "4c", 0.25, 0.25, 0], ["O", "8f", 0.115, 0.3839, 0.9314], ["O", "8f", 0.2013, -0.0152, 0.1647]], "relaxed_in": "r²SCAN", "before_relaxation": {"source": "a calculated one from the Alexandria database", "space_group": "C2/c", "cell": {"a": 13.307, "b": 5.609, "c": 6.075, "beta": 103.98}, "sites": [["Tl", "4e", 0, 0.2377, 0.25], ["Np", "4c", 0.25, 0.25, 0], ["O", "8f", 0.116, 0.3757, 0.9253], ["O", "8f", 0.2056, 0.0226, 0.2066]]}}, "values": {"formation_energy_eV_per_atom": -2.252, "energy_above_hull_meV_per_atom": 40, "cohesive_energy_eV_per_atom": 5.22, "band_gap_eV": 1.51, "gap_is_direct": false, "least_direct_gap_eV": 1.54, "density_g_per_cm3": 8.22, "volume_Å3_per_atom": 17.03, "magnetic_order": "none", "formation_energy_with_spin_orbit_eV_per_atom": -2.267, "band_gap_with_spin_orbit_eV": 1.23, "least_direct_gap_with_spin_orbit_eV": 1.27, "dimensions_of_bonding": 3, "is_polar": false, "nearest_neighbours_Å": {"Np–O": 1.84, "Tl–O": 2.68}, "neighbours": {"Tl": "6 O (2 at 2.68, 2 at 2.89 and 2 at 3.08 Å) [2 more O at 3.26 Å]", "Np": "6 O (2 at 1.84, 2 at 1.95 and 2 at 2.32 Å) [NpO₆ octahedron, uneven bonds]", "O1": "1 Np at 1.84 Å and 2 Tl at 2.68 and 2.89 Å", "O2": "2 Np at 1.95 and 2.32 Å (143° apart) and 1 Tl at 3.08 Å"}, "shortest_distances_of_other_pairs_Å": {"Tl–Tl": 3.83, "Tl–Np": 3.95}, "lowest_mixture_of_other_formulas": [{"formula": "Tl2Np2O7", "space_group": "Imma", "share_of_atoms": 0.458, "formation_energy_eV_per_atom": -2.484, "structure_is_by_analogy": true}, {"formula": "NpO3", "space_group": "I4/mcm", "share_of_atoms": 0.333, "formation_energy_eV_per_atom": -2.971, "structure_is_by_analogy": true}, {"formula": "Tl2O3", "space_group": "Ia-3", "share_of_atoms": 0.208, "formation_energy_eV_per_atom": -0.783, "structure_is_from": "the Materials Project"}], "energy_above_that_mixture_meV_per_atom": 40}, "notes_on_the_results": {"notes": ["Through its 6 O, Tl shares edges with 2 Tl and 2 Np, and corners with 4 Np. Through its 6 O, Np shares edges with 2 Tl, and corners with 4 Tl and 4 Np (Np–O–Np 143°).", "No moments survive from a start with parallel spins.", "The band gap is indirect, from a point near k = (0, 0.44, 0) to the zone-boundary point k = (1, 0, 0). The least direct gap lies at a point near k = (0, 0.44, 0). Here k is in the reciprocal axes of the conventional cell."]}, "run_times": {"relaxation_and_ground_state": ["The learned potential PET-OMat, first guess at the structure, which DFT may not use (12 atoms): 9 s on 4 vCPUs (AMD EPYC).", "r²SCAN single point, 2 runs (12 atoms): 16 s (36 k-points) and 49 s (48 k-points, spin-polarised) on 4 vCPUs (Intel Xeon).", "r²SCAN single point (12 atoms, 48 k-points, spin-polarised): 32 s on 16 vCPUs (AMD EPYC).", "r²SCAN relaxation (12 atoms, 48 k-points, 18 steps): 3.3 min on 4 vCPUs (Intel Xeon).", "r²SCAN relaxation (12 atoms, 243 k-points, 2 steps): 25 s on 16 vCPUs (Intel Xeon).", "r²SCAN single point with band energies (12 atoms, 48 k-points, bands at 110 k-points): 25 s on 16 vCPUs (Intel Xeon).", "r²SCAN single point with band energies (12 atoms, 48 k-points, bands at 15 k-points): 23 s on 4 vCPUs (Intel Xeon).", "r²SCAN+SOC single point with band energies, 2 runs (12 atoms, 36 k-points): 43 s (bands at 12 k-points) and 2.4 min (with a search for the band edges over many further k-points) on 16 vCPUs.", "Together these used 91 vCPU-minutes."]}}